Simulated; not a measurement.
{"formula": "Na2CaCdSb2", "space_group": "Pmc2_1", "property": "Mössbauer parameters", "of": {"nucleus": "121Sb"}, "method": {"name": "r²SCAN+rVV10", "program": "dft", "known_error": "In our tests its isomer shifts missed 16 measured ones by 0.5 mm/s on average, and its quadrupole couplings missed 83 measured ones of various elements, three of them Sb's, by 10% in the median."}, "notes": ["The parameters are for atoms at rest. Velocities are for the γ ray of 37.13 keV. The coupling is eQVzz, for the ground level's tabulated quadrupole moment Q of −543 mb (Stone, IAEA, INDC(NDS)-0833, 2021). A site's number counts its element's sites in the structure's order.", "The isomer shift is against InSb, from the density at the nucleus by a straight line that is fitted to the measured shifts of 16 sites. In our tests that line put InSb itself at +0.47 mm/s, and not at zero. How well it ranks similar crystals hasn't been tested.", "Spin–orbit coupling is left out, which can move the gradients at and beside Sb. In our tests it moved some heavy elements' by next to nothing, and Bi's in Bi₂Se₃ by over half.", "Where the asymmetry is near 1, the signs and Vzz's axis say little.", "The remaining notes are on the crystal's structure and ground state.", "Without spin–orbit coupling, a narrow gap in r²SCAN+rVV10 of a compound of Sb, Te, Hg or Tl can be too wide as well as too narrow.", "With spin–orbit coupling a gap in r²SCAN+rVV10 is usually too narrow, so it needn't be nearer the real one than the gap without."], "structure": {"cell": {"a": 4.657, "b": 9.086, "c": 7.797}, "sites": [["Na", "2a", 0, 0.1702, 0], ["Na", "2b", 0.5, 0.079, 0.3196], ["Ca", "2a", 0, 0.4423, 0.3729], ["Cd", "2b", 0.5, 0.3123, 0.7124], ["Sb", "2a", 0, 0.1558, 0.6022], ["Sb", "2b", 0.5, 0.3806, 0.088]], "relaxed_in": "r²SCAN+rVV10", "starting_structure": "a calculated one, made by putting other elements into a structure from the Materials Project or the Crystallography Open Database and relaxing it with the learned potential PET-OMat"}, "values": {"sites": {"Sb1": {"isomer_shift_mm_per_s": 0.91, "quadrupole_coupling_mm_per_s": 7.77, "Vzz_1e21_V_per_m2": -17.7, "asymmetry": 0.41, "Vzz_axis": "at 87° to its shortest bond (to Cd)"}, "Sb2": {"isomer_shift_mm_per_s": 1.18, "quadrupole_coupling_mm_per_s": -7.18, "Vzz_1e21_V_per_m2": 16.4, "asymmetry": 0.89, "Vzz_axis": "at 24° to its shortest bond (to Cd)"}}, "mean_isomer_shift_mm_per_s": 1.05}, "ground_state": {"method": "r²SCAN+rVV10", "program": "dft", "energy_above_hull_meV_per_atom": 0, "magnetic_order": "none"}, "notes_on_the_results": {"notes": ["By Löwdin's projections, Sb1's valence shell holds 1.74 s and 4.60 p electrons, of which the p orbital along the axis of Vzz holds 1.62 electrons, and the two across it 1.49 each on average; Sb2's valence shell holds 1.67 s and 4.51 p electrons, of which the p orbital along the axis of Vzz holds 1.44 electrons, and the two across it 1.53 each on average. These counts move charge from anions to cations, so they compare only between sites with like neighbours, and to about 0.03 electron. In our tests an imbalance of under 0.2 electron followed the gradient poorly. In a few test crystals an s electron was worth about −19 mm/s of shift, and a p electron +1."]}, "run_times": {"this_property": ["r²SCAN+rVV10 single point with electric field gradients (12 atoms, 112 k-points): 30 s on 4 vCPUs (AMD EPYC).", "r²SCAN+rVV10 single point (12 atoms, 112 k-points): 41 s on 4 vCPUs (AMD EPYC).", "Together these used 4.7 vCPU-minutes."]}}